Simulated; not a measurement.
{"formula": "K3V(PO4)2", "space_group": "P-3m1", "property": "orbital make-up of the electronic states", "method": {"name": "r²SCAN+U (U = 1 eV on V), with Löwdin's projections of the states", "program": "our DFT code", "known_error": "In our tests on eleven compounds of Cr to Ni, VASP's U, which acts on other orbitals than our DFT code's, gave the d states 1 to 9 points more of the valence edge, in one made the lowest empty state another band's, and moved the d states' centre up by up to 0.4 eV and the anion's p down by up to 0.6 in the five where those were compared, while another choice of orbitals often changes a share by 10 to 60% of itself."}, "notes": ["Our DFT code projects the states on free atoms' orbitals, made orthogonal by Löwdin's method, and our own script averages over energy, so counts and shares are approximate.", "A shell's centre is the mean energy of the middle 80% of its filled states, over all its element's atoms, and its marks are the means around their 10% and 90% points. Its count includes its share of the bonds, so a formally empty shell has one too.", "What a shell has below the lowest energy that is counted, as in the 2s bands of N, O and F, is left out, so its count can be short.", "Energies are from the valence-band top, and states are counted down to −12 eV, or −17 for K 3p. A shell may have gaps between its marks, so its centre is a mean and needn't be a level. Weight in a distant band can pull a mark far out, and the centre too.", "The U lowers the filled states of the shell that it acts on and raises the empty ones, so these figures depend on its size.", "The shares of the highest filled and the lowest empty state are means over any states that are degenerate with them. Those within 0.3 eV can differ, since a flatter band nearby can outweigh that state.", "The rest of the states lies in shells that aren't named, such as most elements' outer s, or in no orbital, as between the atoms. Most metals' empty p shells aren't projected on, so their neighbours' counts and shares take in part of that weight.", "The remaining notes are on the crystal's structure and ground state.", "In our tests on oxides, the gap in r²SCAN with a U missed measured ones by 0.5 eV on average, and was about as often too wide as too narrow.", "r²SCAN+U can choose the wrong magnetic order, or give one to a crystal that really has none."], "caution": "The crystal's structure or ground state is in some doubt; see the notes after the results.", "structure": {"cell": {"a": 5.393, "c": 7.494}, "sites": [["K", "1a", 0, 0, 0], ["K", "2d", "1/3", "2/3", 0.2706], ["V", "1b", 0, 0, 0.5], ["P", "2d", "1/3", "2/3", 0.7258], ["O", "2d", "1/3", "2/3", 0.9266], ["O", "6i", 0.1771, 0.8229, 0.6552]], "relaxed_in": "r²SCAN+U (U = 1 eV on V)", "starting_structure": "a calculated one from the Alexandria database"}, "values": {"filled_shells": {"K 3p": {"electrons_per_atom": 6.0, "centre_eV": -12.65, "lower_mark_eV": -13.0, "upper_mark_eV": -12.4}, "V 3d": {"electrons_per_atom": 3.0, "centre_eV": -2.38, "lower_mark_eV": -7.1, "upper_mark_eV": -0.1}, "P 3p": {"electrons_per_atom": 1.0, "centre_eV": -6.02, "lower_mark_eV": -7.2, "upper_mark_eV": -3.3}, "O 2p": {"electrons_per_atom": 5.1, "centre_eV": -3.8, "lower_mark_eV": -7.3, "upper_mark_eV": -1.5}}, "shares_within_0.3_eV_of_the_valence_band_top_percent": {"V 3d": 69, "O 2p": 28, "P 3p": 1, "the rest": 2}, "shares_within_0.3_eV_of_the_conduction_band_bottom_percent": {"V 3d": 85, "O 2p": 12, "P 3p": 1, "the rest": 2}, "shares_of_the_highest_filled_state_percent": {"V 3d": 65, "O 2p": 32, "the rest": 2}, "shares_of_the_lowest_empty_state_percent": {"V 3d": 87, "O 2p": 8, "P 3p": 3, "the rest": 2}}, "ground_state": {"method": "r²SCAN+U", "program": "our DFT code", "energy_above_hull_meV_per_atom": 16, "magnetic_order": "antiferromagnetic"}, "notes_on_the_results": {"notes": ["The highest energy at which K 3p holds most of the states is −12.36 eV, and the next band begins 2.55 eV above that.", "The remaining notes are on the crystal's structure and ground state.", "The crystal lies 16 meV per atom above another structure of this formula, in space group P2_1/c.", "The electrons with a U may settle in several states, and this is the lowest that a search found in this cell."]}, "run_times": {"this_property": ["Our DFT code, r²SCAN+U single point with density of states (28 atoms, 6×6×6 k-mesh, 12×12×12 k-mesh for the density of states, spin-polarised): 4.4 min on 16 vCPUs (Intel Xeon)."]}}